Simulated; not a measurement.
{"title": "On β-ZrF₄(100) with one added ZrF₄ unit, one Zr atom takes 3 CH₃ in exchange for the surface's halide", "sort": "ligand exchange", "process": "A model of a step in thermal atomic layer etching. Materials and reagents are varied systematically, so this pair needn't be a known or workable etch.", "surface": "β-ZrF₄(100) with one added ZrF₄ unit. The reacting atom is the added Zr. As prepared it has 6 F as neighbours, of which 2 F are terminal. But the starting surface here is a rebuilt form that a search found, 0.06 eV below the prepared one in r²SCAN+rVV10, in which the Zr atom has 6 F as neighbours.", "notation": "Each energy is that of its equation's right side less the left, so it's negative where energy is released. What isn't in square brackets is a gas.", "series": [{"series": "On fluorides and fluorinated surfaces, a metal atom takes 3 CH₃ in exchange for the surface's halide", "what_changes": "the surface", "here": "β-ZrF₄(100) with one added ZrF₄ unit"}, {"series": "On surfaces of ZrF₄, a metal atom takes 3 CH₃ in exchange for the surface's halide", "what_changes": "the face or the site", "here": "β-ZrF₄(100) with one added ZrF₄ unit"}, {"series": "On β-ZrF₄(100) with one added ZrF₄ unit, one Zr atom takes 3 of an anionic ligand in exchange for the surface's halide", "what_changes": "the ligand", "here": "CH₃"}, {"series": "On β-ZrF₄(100) with one added ZrF₄ unit, one Zr atom takes one CH₃ after another", "what_changes": "their number", "here": 3}], "method": {"slab": "The slab was cut from the crystal, at r²SCAN+rVV10's lattice, as a stoichiometric and nonpolar one whose ending the learned potential PET-MAD chose. Both its sides were relaxed in r²SCAN+rVV10 before its lowest atoms were held. One formula unit was then put on top, in the lowest place that the potential found, as a model of a rough surface. A search with that potential then led to a lower form of its top, which DFT confirmed and relaxed. For this record DFT relaxed all but the 54 held atoms of the slab's 165 (Zr₃₃F₁₃₂), in a periodic cell of 12.59 by 12.59 Å at 75° (1.54 nm²) that is 35 Å high.", "dft": "Plane-wave PAW DFT in our DFT code, with a cutoff of 570 eV (around which the plane waves fade out), the Γ point alone, Gaussian smearing of 0.02 eV and a dipole correction. Each gas is one molecule in a box, at the same cutoff. Structures were converged on r²SCAN+rVV10's own forces, to 0.03 eV/Å unless a doubt says otherwise, by our optimiser, in which a learned potential only chooses the next point. Each energy is then a single point with a search for lower electronic states, magnetic ones included. The values in HSE06-D3(BJ), rev-vdW-DF2, RPBE and ωB97M-V are such single points on r²SCAN+rVV10's structures, and not those methods' own minima or saddles. RPBE has no dispersion term, so can put a state that dispersion binds, as it does a large adsorbed molecule, far too high.", "search": "Each changed surface was searched with the potential PET-MAD-S 1.6, learned from r²SCAN without spin, with D3(BJ) added, in 432 to 528 relaxations from random starts, short hot dynamics, ligands placed anew and hops of anions. Only forms in which every ligand is whole and bonded to the reacting atom, and no other metal atom has moved by over 1.6 Å, were counted. Those counts include a deeper search, from new starts and with more moves of anions, for the surface with 2 CH₃ on its Zr atom and 2 F fewer, the surface with 3 CH₃ on its Zr atom and 3 F fewer and the surface without its Zr atom and 4 F. The vacancy was also searched without the limit on moves, which gained 0.1 eV at most. More starts were then made from these states' forms and their relatives' (with other ligands, or more or fewer, on this slab or a like one), and most were first relaxed and ranked with a second learned potential. Such a start led DFT to the given form of [the starting surface]. This record's counts and times leave out that ranking, and the starts that weren't kept. Molecules' shapes and spins were searched with the learned potential OrbMol-v2. DFT relaxed the lowest one or few of each, and its own lowest is given. A lower form may exist.", "crystal": "The bulk crystal is ZrF₄ in the space group C2/c, relaxed in r²SCAN+rVV10, with a 3×3×4 mesh of k-points."}, "known_errors": ["This sort missed our check against the temperatures at which chlorosilanes and TiCl₄ begin to etch fluoride powders, which tests only an order. Over 17 cases, the energy of an atom's whole removal from one flat face in r²SCAN+rVV10 put 28 of 38 like pairs (74%) in the measured order, where the mark was 75% and chance gives 50%. Those cases rest on seven slabs, and no other ligand or sort of surface was tested.", "A search with twice the effort and another seed led DFT to a form of one of the changed surfaces over 0.1 eV lower in 11 of 46 repeated cases (by up to 1.33 eV). Those repeats were made without any deeper search. On halides, slabs with 1.5 to 2.1 times the atoms changed 12 cases' energies by 0.076 eV on average (2.1% of their mean size), and by at most 0.22. VASP, on the same structures and where it found the same total moments, changed 26 cases' energies by 0.035 eV on average (1.3% of their mean size), and by at most 0.18. A finer k-mesh changed 24 cases' energies by 0.007 eV on average (0.2% of their mean size), and by at most 0.08.", "With two or more ligands on the atom, one search alone can miss a far lower form. ", "Molecules and crystals passed our check of the changes between like cases, against measured or tabulated enthalpies, which include the vibrations that these energies lack. r²SCAN+rVV10's mean errors, with their shares of the enthalpies' mean size, were 0.17 eV (5%) for 19 sublimations of halides, 0.10 eV (9%) for 13 gaseous dimers and adducts, 0.31 eV (33%) for 9 gas reactions that each exchange two to four F for Cl (half of it from InF₃ alone) and 0.33 eV (35%) for 4 reactions that form gaseous acetylacetonates. In the first two groups its values mostly lie above the enthalpies. On r²SCAN+rVV10's structures the four shares were 4, 8, 50 and 52% in HSE06-D3(BJ); 11, 10, 39 and 46% in rev-vdW-DF2; 43, 42, 41 and 53% in RPBE; 4, 5, 35 and 24% in ωB97M-V.", "Energies are electronic ones, extrapolated to no smearing, with no zero-point, thermal or entropy terms and no spin–orbit coupling. They hold for this slab and coverage, and the slab's size wasn't varied for this case.", "These are differences between minima. No barrier was calculated, nor any decomposition of the ligands, and each gas is the one written molecule, though some would condense or form larger ones."], "values": [{"quantity": "energy to take up the last ligand from its acid", "definition": "[the surface with 2 CH₃ on its Zr atom and 2 F fewer] + CH₄ → [the surface with 3 CH₃ on its Zr atom and 3 F fewer] + HF", "eV": {"r²SCAN+rVV10": 2.9, "HSE06-D3(BJ)": 2.38, "rev-vdW-DF2": 2.47, "RPBE": 1.5, "ωB97M-V": 2.88}, "agreement": "The 4 methods with dispersion agree on the sign, and span 0.52 eV, or 18% of r²SCAN+rVV10's value. RPBE, without dispersion, has the same sign as r²SCAN+rVV10."}, {"quantity": "energy for the atom to leave with its ligands", "definition": "[the surface with 3 CH₃ on its Zr atom and 3 F fewer] → [the surface without its Zr atom and 4 F] + ZrF(CH₃)₃", "eV": {"r²SCAN+rVV10": 1.74, "HSE06-D3(BJ)": 1.63, "rev-vdW-DF2": 1.29, "RPBE": 0.16, "ωB97M-V": 1.72}, "agreement": "The 4 methods with dispersion agree on the sign, and span 0.45 eV, or 26% of r²SCAN+rVV10's value. RPBE, without dispersion, has the same sign as r²SCAN+rVV10."}, {"quantity": "energy for the atom to leave as its plain halide", "definition": "[the starting surface] → [the surface without its Zr atom and 4 F] + ZrF₄", "eV": {"r²SCAN+rVV10": 2.1, "HSE06-D3(BJ)": 1.54, "rev-vdW-DF2": 1.21, "RPBE": -0.87, "ωB97M-V": 2.12}, "agreement": "The 4 methods with dispersion agree on the sign, and span 0.91 eV, or 43% of r²SCAN+rVV10's value. RPBE, without dispersion, has the opposite sign to r²SCAN+rVV10."}, {"quantity": "energy of the whole removal from this site", "definition": "[the starting surface] + 3 CH₄ → [the surface without its Zr atom and 4 F] + ZrF(CH₃)₃ + 3 HF", "eV": {"r²SCAN+rVV10": 9.53, "HSE06-D3(BJ)": 8.6, "rev-vdW-DF2": 8.5, "RPBE": 6.38, "ωB97M-V": 9.4}, "agreement": "The 4 methods with dispersion agree on the sign, and span 1.03 eV, or 11% of r²SCAN+rVV10's value. RPBE, without dispersion, has the same sign as r²SCAN+rVV10."}, {"quantity": "energy of the whole removal from the bulk crystal", "definition": "[one Zr atom's share of the bulk crystal] + 3 CH₄ → ZrF(CH₃)₃ + 3 HF", "eV": {"r²SCAN+rVV10": 10.03, "HSE06-D3(BJ)": 9.35, "rev-vdW-DF2": 9.18, "RPBE": 7.63, "ωB97M-V": 9.9}, "agreement": "The 4 methods with dispersion agree on the sign, and span 0.85 eV, or 8% of r²SCAN+rVV10's value. RPBE, without dispersion, has the same sign as r²SCAN+rVV10."}, {"quantity": "energy to take up the last ligand from another reagent", "definition": "[the surface with 2 CH₃ on its Zr atom and 2 F fewer] + Al(CH₃)₃ → [the surface with 3 CH₃ on its Zr atom and 3 F fewer] + AlF(CH₃)₂", "eV": {"r²SCAN+rVV10": 0.73, "HSE06-D3(BJ)": 0.34, "rev-vdW-DF2": 0.37, "RPBE": -0.56, "ωB97M-V": 0.76}, "agreement": "The 4 methods with dispersion agree on the sign, and span 0.42 eV, or 58% of r²SCAN+rVV10's value. RPBE, without dispersion, has the opposite sign to r²SCAN+rVV10."}, {"quantity": "energy of the whole removal from this site by that reagent", "definition": "[the starting surface] + 3 Al(CH₃)₃ → [the surface without its Zr atom and 4 F] + ZrF(CH₃)₃ + 3 AlF(CH₃)₂", "eV": {"r²SCAN+rVV10": 3.02, "HSE06-D3(BJ)": 2.49, "rev-vdW-DF2": 2.19, "RPBE": 0.2, "ωB97M-V": 3.05}, "agreement": "The 4 methods with dispersion agree on the sign, and span 0.86 eV, or 28% of r²SCAN+rVV10's value. RPBE, without dispersion, has the same sign as r²SCAN+rVV10."}], "notes": ["HSE06-D3(BJ), rev-vdW-DF2 and above all RPBE put the prepared surface below the rebuilt one, which shifts their values wherever only one side is rebuilt.", "In the search for the surface with 2 CH₃ on its Zr atom and 2 F fewer, the learned potential met a form 3.24 eV below its own lowest, in which a ligand broke up or bonded to another atom than a metal's, and which DFT didn't calculate. That potential is unreliable where electrons pass to such a metal: it put a hydride on ZrF₄ 2.2 eV lower with its H moved to an F, which in r²SCAN+rVV10 is 2.7 eV higher.", "With 2 CH₃, a form with a ligand on a neighbouring atom may lie lower.", "In the search for the surface with 3 CH₃ on its Zr atom and 3 F fewer, the learned potential met a form 3.33 eV below its own lowest, in which a ligand broke up or bonded to another atom than a metal's, and which DFT didn't calculate. That potential is unreliable where electrons pass to such a metal: it put a hydride on ZrF₄ 2.2 eV lower with its H moved to an F, which in r²SCAN+rVV10 is 2.7 eV higher.", "With 3 CH₃, a form with a ligand on a neighbouring atom may lie lower."], "states": {"about": "All of these are r²SCAN+rVV10's, unless a key names another method. An atom's number is its place in the cell, and a bonded neighbour is any atom within about 1.3 times the sum of the covalent radii. A slab's gap and edges are those of the whole thin slab at its k-points, surface states and underside included, so they aren't the material's own. Where a molecule has no bound empty level, its LUMO is a state of its box. The dipole is the whole cell's, and is positive where its positive end is on top. Numbers differ from state to state. Positions are those of the reacting atom, its ligands and their bonded neighbours, or of the atoms around a vacancy, with the vacuum along +z.", "each": [{"state": "the starting surface", "formula": "Zr₃₃F₁₃₂", "other_starts_relaxed_by_dft_lie_higher_by_eV": [0.06], "bonded_neighbours_Å": {"Zr161": "F164 1.88, F146 2.00, F165 2.04, F162 2.07, F141 2.07, F163 2.08"}, "bonds_that_tie_it_to_the_surface_Å": {"Zr161": [2.0, 2.04, 2.07, 2.07, 2.08]}, "bader_charges_e": {"Zr161": 2.88}, "gap_eV": {"r²SCAN+rVV10": 5.35, "HSE06-D3(BJ)": 6.89}, "band_edges_from_the_vacuum_eV": {"r²SCAN+rVV10": {"highest_filled": -10.2, "lowest_empty": -4.84}, "HSE06-D3(BJ)": {"highest_filled": -11.37, "lowest_empty": -4.48}}, "dipole_e_Å": 0.36, "positions_Å": "F141 9.02 8.54 17.37; F146 10.94 7.50 18.76; Zr161 9.47 8.69 19.39; F162 7.69 9.72 19.18; F163 10.50 10.39 18.79; F164 9.75 8.88 21.24; F165 8.31 7.00 19.41"}, {"state": "the surface with 2 CH₃ on its Zr atom and 2 F fewer", "formula": "Zr₃₃C₂H₆F₁₃₀", "other_starts_relaxed_by_dft_lie_higher_by_eV": [0.05, 0.09, 0.13], "bonded_neighbours_Å": {"Zr159": "F162 2.14, F163 2.22, F161 2.23, F160 2.23, F147 2.27, C164 2.20, C168 2.20"}, "bonds_that_tie_it_to_the_surface_Å": {"Zr159": [2.14, 2.22, 2.23, 2.23, 2.27]}, "ligands'_bonds_to_metal_atoms_Å": ["CH₃: C164–Zr159 2.20", "CH₃: C168–Zr159 2.20"], "rise_from_its_starting_place_Å": 0.1, "bader_charges_e": {"Zr159": 2.52, "C164": -0.46, "C168": -0.46, "sum over the ligands": -0.9}, "gap_eV": {"r²SCAN+rVV10": 2.02, "HSE06-D3(BJ)": 3.02}, "dipole_e_Å": 0.36}, {"state": "the surface with 3 CH₃ on its Zr atom and 3 F fewer", "formula": "Zr₃₃C₃H₉F₁₂₉", "other_starts_relaxed_by_dft_lie_higher_by_eV": [0.08, 0.17, 0.29], "bonded_neighbours_Å": {"Zr160": "C171 2.19, C163 2.19, C167 2.21, F141 2.20, F162 2.23"}, "bonds_that_tie_it_to_the_surface_Å": {"Zr160": [2.2, 2.23]}, "ligands'_bonds_to_metal_atoms_Å": ["CH₃: C163–Zr160 2.19", "CH₃: C167–Zr160 2.21", "CH₃: C171–Zr160 2.19"], "rise_from_its_starting_place_Å": 1.3, "bader_charges_e": {"Zr160": 2.36, "C163": -0.52, "C167": -0.52, "C171": -0.53, "sum over the ligands": -1.49}, "gap_eV": {"r²SCAN+rVV10": 1.65, "HSE06-D3(BJ)": 2.63}, "band_edges_from_the_vacuum_eV": {"r²SCAN+rVV10": {"highest_filled": -6.6, "lowest_empty": -4.95}, "HSE06-D3(BJ)": {"highest_filled": -7.26, "lowest_empty": -4.63}}, "dipole_e_Å": 0.26, "positions_Å": "F141 7.98 9.59 18.68; Zr160 8.36 8.76 20.69; F162 8.26 7.08 19.23; C163 7.01 7.78 22.10; H164 6.42 8.54 22.63; H165 6.30 7.10 21.61; H166 7.58 7.21 22.84; C167 8.27 10.89 21.28; H168 8.44 10.93 22.36; H169 9.06 11.48 20.80; H170 7.32 11.39 21.07; C171 10.41 8.35 21.34; H172 10.47 8.59 22.41; H173 10.68 7.30 21.21; H174 11.15 8.96 20.82"}, {"state": "CH₄", "formula": "CH₄", "bonded_neighbours_Å": {"H1": "C2 1.09"}, "bader_charges_e": {"H1": -0.01, "C2": 0.02}}, {"state": "HF", "formula": "HF", "bonded_neighbours_Å": {"H1": "F2 0.92"}, "bader_charges_e": {"H1": 0.72, "F2": -0.72}}, {"state": "the surface without its Zr atom and 4 F", "formula": "Zr₃₂F₁₂₈", "other_starts_relaxed_by_dft_lie_higher_by_eV": [0.28], "bonded_neighbours_Å": {"F141": "Zr21 1.88", "F160": "Zr23 1.87", "Zr21": "F141 1.88, F142 1.91, F114 2.12, F111 2.14, F127 2.17, F110 2.21, F128 2.25", "Zr30": "F147 1.87, F128 2.02, F117 2.04, F134 2.04, F139 2.05, F109 2.12", "Zr26": "F148 1.87, F118 2.07, F122 2.08, F120 2.08, F125 2.10, F126 2.15, F121 2.20", "Zr22": "8 F at 2.07 to 2.14"}, "gap_eV": {"r²SCAN+rVV10": 5.56, "HSE06-D3(BJ)": 7.06}, "dipole_e_Å": 0.02, "positions_Å": "Zr21 5.99 9.62 17.95; Zr22 8.85 8.41 15.14; Zr26 12.36 7.21 17.04; Zr30 7.30 5.73 17.91; F141 6.92 10.15 19.50; F160 11.33 11.30 18.92"}, {"state": "ZrF(CH₃)₃", "formula": "ZrC₃H₉F", "bonded_neighbours_Å": {"Zr1": "F2 1.91, C3 2.22, C7 2.22, C11 2.22"}, "bader_charges_e": {"Zr1": 2.34, "F2": -0.71, "C3": -0.53, "C7": -0.53, "C11": -0.53}, "homo_lumo_gap_eV": {"r²SCAN+rVV10": 4.76, "HSE06-D3(BJ)": 5.77}, "positions_Å": "Zr1 9.02 8.45 8.95; F2 10.63 7.48 8.62; C3 7.30 7.06 9.21; H4 7.42 6.41 10.08; H5 6.38 7.64 9.35; H6 7.16 6.42 8.33; C7 9.18 9.67 10.79; H8 10.02 10.37 10.75; H9 8.27 10.25 10.93; H10 9.32 9.05 11.69; C11 8.55 9.82 7.27; H12 9.31 10.59 7.15; H13 8.45 9.29 6.32; H14 7.59 10.32 7.47"}, {"state": "ZrF₄", "formula": "ZrF₄", "bonded_neighbours_Å": {"Zr1": "F5 1.90, F3 1.90, F2 1.90, F4 1.90"}, "bader_charges_e": {"Zr1": 2.75, "F5": -0.69}}, {"state": "Al(CH₃)₃", "formula": "AlC₃H₉", "bonded_neighbours_Å": {"Al1": "C2 1.95, C10 1.95, C6 1.95"}, "bader_charges_e": {"Al1": 2.35, "C10": -0.75}}, {"state": "AlF(CH₃)₂", "formula": "AlC₂H₆F", "bonded_neighbours_Å": {"Al1": "F2 1.66, C3 1.94, C7 1.94"}, "bader_charges_e": {"Al1": 2.41, "F2": -0.89, "C7": -0.77}}]}, "run_times": ["r²SCAN+rVV10 relaxation in our DFT code, with the learned potential PET-MAD choosing the steps, 14 runs (160 to 174 atoms): 61 to 489 s each on 16 vCPUs (AMD EPYC, AMD EPYC 9755, Intel Xeon).", "r²SCAN+rVV10 single point in our DFT code, with a search for lower electronic states, 14 runs (160 to 174 atoms): 142 to 579 s each on 16 vCPUs (AMD EPYC, AMD EPYC 9755, Intel Xeon).", "search for low forms with the learned potential PET-MAD and D3(BJ), 9 runs (160 to 174 atoms): 2,609 to 7,468 s each on 16 vCPUs (AMD EPYC, Intel Xeon).", "search for low forms with the learned potential PET-MAD and D3(BJ) (165 atoms): 3,458 s on 32 vCPUs (AMD EPYC).", "rev-vdW-DF2 single point in our DFT code, with a search for lower electronic states, 5 runs (160 to 174 atoms): 96 to 309 s each on 16 vCPUs (AMD EPYC, AMD EPYC 9755, Intel Xeon).", "RPBE single point in our DFT code, with a search for lower electronic states, 5 runs (160 to 174 atoms): 77 to 146 s each on 16 vCPUs (AMD EPYC, AMD EPYC 9755).", "HSE06-D3(BJ) single point in our DFT code, with a search for lower electronic states (165 atoms): 23 s on one H100.", "ωB97M-V single point in our DFT code, with a search for lower electronic states (165 atoms): 79 s on one H100.", "HSE06-D3(BJ) single point in our DFT code, with a search for lower electronic states, 4 runs (160 to 174 atoms): 21 to 28 s each on one H200.", "ωB97M-V single point in our DFT code, with a search for lower electronic states, 4 runs (160 to 174 atoms): 59 to 80 s each on one H200.", "search for a molecule's low forms with the learned potential OrbMol-v2, 6 runs (2 to 14 atoms): 12 to 23 s each on 8 vCPUs (AMD EPYC, Intel Xeon).", "r²SCAN+rVV10 relaxation of a molecule in our DFT code, with the learned potential OrbMol-v2 choosing the steps, 6 runs (2 to 14 atoms): 12 to 39 s each on 16 vCPUs (AMD EPYC).", "r²SCAN+rVV10 single point of a molecule in our DFT code, with a search for lower electronic states, 6 runs (2 to 14 atoms): 32 to 111 s each on 8 vCPUs (AMD EPYC).", "rev-vdW-DF2 single point of a molecule in our DFT code, with a search for lower electronic states, 6 runs (2 to 14 atoms): 18 to 63 s each on 8 vCPUs (AMD EPYC).", "RPBE single point of a molecule in our DFT code, with a search for lower electronic states, 6 runs (2 to 14 atoms): 9 to 32 s each on 8 vCPUs (AMD EPYC).", "HSE06-D3(BJ) single point of a molecule in our DFT code, with a search for lower electronic states, 4 runs (2 to 13 atoms): 19 to 41 s each on 8 vCPUs (AMD EPYC).", "ωB97M-V single point of a molecule in our DFT code, with a search for lower electronic states, 2 runs (2 to 5 atoms): 66 to 72 s each on 8 vCPUs (AMD EPYC).", "HSE06-D3(BJ) single point of a molecule in our DFT code, with a search for lower electronic states, 2 runs (5 to 14 atoms): 10 to 12 s each on one H200.", "ωB97M-V single point of a molecule in our DFT code, with a search for lower electronic states (14 atoms): 26 s on one H100.", "ωB97M-V single point of a molecule in our DFT code, with a search for lower electronic states, 3 runs (5 to 13 atoms): 14 to 19 s each on one H200.", "a run of our DFT code that needed more memory, 2 runs (10 to 13 atoms): 31 to 49 s each on 8 vCPUs (AMD EPYC).", "r²SCAN+rVV10 single point of the bulk crystal in our DFT code, with a search for lower electronic states (30 atoms): 18 s on 16 vCPUs (AMD EPYC).", "rev-vdW-DF2 single point of the bulk crystal in our DFT code, with a search for lower electronic states (30 atoms): 11 s on 16 vCPUs (AMD EPYC).", "RPBE single point of the bulk crystal in our DFT code, with a search for lower electronic states (30 atoms): 10 s on 16 vCPUs (AMD EPYC).", "HSE06-D3(BJ) single point of the bulk crystal in our DFT code, with a search for lower electronic states (30 atoms): 23 s on one H200.", "ωB97M-V single point of the bulk crystal in our DFT code, with a search for lower electronic states (30 atoms): 36 s on one H200."]}